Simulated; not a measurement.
{"formula": "Li3Mg2PdO6", "space_group": "C2/m", "property": "plasma frequency and Fermi velocity", "method": {"name": "r²SCAN", "program": "The DFT code and BoltzTraP2 26.3.1", "known_error": "In our tests on 28 metals, its plasma frequencies missed the measured ones by 13% in the median and were mostly too high, most of all in the magnets Fe and FeSn, at 1.7 and 2.6 times the measured."}, "notes": ["BoltzTraP2 interpolated the bands from 1550 irreducible k-points. The sums over the Fermi surface are at 300 K, without spin–orbit coupling. The plasma frequency is Drude's, unscreened. All electrons are taken to have one mean free path λ, which isn't calculated. Correlations that make electrons heavier are left out.", "These are the figures of the magnetic order that is given, and can change much with that order.", "The remaining notes are on the crystal's structure and ground state.", "Without a U, r²SCAN can turn an insulating oxide or halide with moments into a metal.", "r²SCAN can give a metal moments that are too large, or that the real one lacks, and can choose the wrong order."], "values": {"plasma_frequency_eV": 1.37, "rms_fermi_velocity_1e5_m_per_s": 1.47, "resistivity_times_mean_free_path_1e-16_ohm_m2": 40.0, "lowest_plasma_frequency_eV": 1.21, "highest_plasma_frequency_eV": 1.48, "resistivity_times_mean_free_path_along_best_axis_1e-16_ohm_m2": 35.2, "resistivity_times_mean_free_path_along_worst_axis_1e-16_ohm_m2": 52.0, "spin_polarisation_of_current_percent": -100}, "structure": {"cell": {"a": 5.133, "b": 8.905, "c": 5.067, "beta": 109.69}, "sites": [["Li", "2a", 0, 0, 0], ["Li", "4g", 0, 0.3388, 0], ["Mg", "4h", 0, 0.1673, 0.5], ["Pd", "2d", 0, 0.5, 0.5], ["O", "4i", 0.2555, 0, 0.7319], ["O", "8j", 0.2383, 0.3394, 0.7341]], "relaxed_in": "r²SCAN", "starting_structure": "a calculated one from the Alexandria database"}, "ground_state": {"method": "r²SCAN", "program": "dft", "energy_above_hull_meV_per_atom": 38, "magnetic_order": "ferromagnetic"}, "notes_on_the_results": {"notes": ["The plasma frequency is 1.48 eV at 8° from c, 1.41 along b and 1.21 at 8° from the normal to the bc plane, with a root mean square of 1.37.", "The resistivity times λ is 35.2 × 10⁻¹⁶ Ω m² at 5° from c, 36.7 along b and 52.0 at 5° from the normal to the bc plane, with a harmonic mean of 40.0.", "The mean plasma frequency is 0.04 eV for the majority spin and 1.37 eV for the minority spin, which add in squares. In these sums the two spins have 0.00 and 0.30 states per eV and atom. With one relaxation time, the current's spin polarisation is 100%, in favour of the minority spin.", "The remaining notes are on the crystal's structure and ground state.", "The ground state's Fermi level lies about 0.4 eV below a gap of about 2.0 eV, with 1 hole between them for every 12 atoms."]}, "run_times": {"this_property": ["r²SCAN single point with band energies, 6 runs (12 atoms, 960 k-points, spin-polarised): from 33 s (bands at 320 k-points) to 54 s (bands at 775 k-points) on 16 vCPUs (Intel Xeon), summing to 4.2 min.", "BoltzTraP2, band interpolation and Boltzmann transport, 3 runs (12 atoms, 8 bands): from 6 s (205 irreducible k-points) to 11 s (1,550 irreducible k-points) on 4 vCPUs (Intel Xeon), summing to 23 s.", "Together these used 69 vCPU-minutes."]}}